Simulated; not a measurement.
{"formula": "YCuAl2", "space_group": "R-3m", "property": "orbital make-up of the electronic states", "method": {"name": "r²SCAN, with Löwdin's projections of the states", "program": "our DFT code", "known_error": "In our tests on 61 crystals, our DFT code and VASP agreed within 0.05 eV on a centre and 1 point on a share nine times in ten, but another choice of orbitals often changes a share by 10 to 60% of itself, and typically moves a centre by 0.1 eV, or by 0.3 for an early metal's d and 0.7 for a metal's p."}, "notes": ["Our DFT code projects the states on free atoms' orbitals, made orthogonal by Löwdin's method, and our own script averages over energy, so counts and shares are approximate.", "A shell's centre is the mean energy of the middle 80% of its filled states, over all its element's atoms, and its marks are the means around their 10% and 90% points. Its count includes its share of the bonds, so a formally empty shell has one too.", "Energies are from the Fermi level, and states are counted down to −12 eV, or −17 for Y 4d and Al 3p. A shell may have gaps between its marks, so its centre is a mean and needn't be a level. Weight in a distant band can pull a mark far out, and the centre too.", "Densities of states are of both spins, and are converged to about 5%, except beside narrow peaks and in dips. Those at the Fermi level are averaged over about 0.1 eV, so beside a steep edge they take in its tail.", "The rest of the states lies in shells that aren't named, such as most elements' outer s, or in no orbital, as between the atoms. Most metals' empty p shells aren't projected on, so their neighbours' counts and shares take in part of that weight.", "The d shell of Y is wide enough to take in part of the neighbours' states, so its weight in the filled states and at the Fermi level can be too high."], "values": {"filled_shells": {"Y 4d": {"electrons_per_atom": 2.2, "centre_eV": -1.94, "lower_mark_eV": -5.5, "upper_mark_eV": -0.2}, "Cu 3d": {"electrons_per_atom": 9.7, "centre_eV": -3.5, "lower_mark_eV": -4.3, "upper_mark_eV": -2.6}, "Al 3p": {"electrons_per_atom": 2.5, "centre_eV": -3.13, "lower_mark_eV": -7.0, "upper_mark_eV": -0.7}}, "states_at_the_fermi_level_per_eV_per_atom": 0.53, "mean_states_per_eV_per_atom_in_ranges_from_the_fermi_level": {"−1.5 to 0 eV": 0.51, "−0.3 to 0 eV": 0.53, "0 to 0.3 eV": 0.53, "0 to 1.5 eV": 0.33}, "shares_at_the_fermi_level_percent": {"Y 4d": 51, "Al 3p": 30, "Cu 3d": 6, "the rest": 13}, "states_at_the_fermi_level_per_eV_per_atom_of_its_element": {"Y 4d": 1.09, "Cu 3d": 0.12, "Al 3p": 0.32}}, "structure": {"cell": {"a": 5.445, "c": 25.109}, "sites": [["Y", "3a", 0, 0, 0], ["Y", "6c", 0, 0, 0.1423], ["Cu", "3b", 0, 0, 0.5], ["Cu", "6c", 0, 0, 0.3346], ["Al", "18h", 0.166, 0.834, 0.253]], "relaxed_in": "r²SCAN", "starting_structure": "a calculated one from the Alexandria database"}, "ground_state": {"method": "r²SCAN", "program": "our DFT code", "energy_above_hull_meV_per_atom": 18, "magnetic_order": "none"}, "notes_on_the_results": {"notes": ["Within 1.5 eV of the Fermi level the density of states, per eV and atom and averaged over about 0.1 eV, is highest (0.65) at −1.40 eV. Within 1.5 eV of the Fermi level it is lowest (0.14) at +1.00 eV."]}, "run_times": {"this_property": ["Our DFT code, r²SCAN single point with density of states (12 atoms, 8×8×8 k-mesh, 14×14×14 k-mesh for the density of states): 30 s on 16 vCPUs (AMD EPYC)."]}}